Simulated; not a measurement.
{"formula": "In2SiS3", "space_group": "P-1", "property": "refractive index and optical absorption", "method": {"name": "r²SCAN+rVV10 by independent particles, moved to HSE06's gap, without excitons, local fields, phonons or spin–orbit coupling", "program": "dft", "known_error": "In our tests on 54 crystals with direct gaps over 1.2 eV, it missed the refractive index measured below the gap by 3% on average, while Abbe numbers were about a quarter too high, and absorption near the edge was often only half the measured."}, "notes": ["Local fields would lower the index and the absorption most for light polarised perpendicular to its layers. In our tests on four layered semiconductors, that index less the one within the layers was 0.2 to 0.6 too high, so a large birefringence may be half the real one, and a small one many times too small or of the wrong sign.", "The onsets share the error of HSE06's gap. In our tests on 150 semiconductors to which it gave 1 to 4 eV, HSE06 missed the measured gap by 0.3 eV on average, and was up to about 1 eV too narrow in ionic ones.", "Coordinates of k are in the reciprocal axes of the conventional cell.", "The remaining notes are on the crystal's structure and ground state.", "The gap in r²SCAN+rVV10 is typically 20 to 30% too narrow, by our tests."], "caution": "Some of these results are doubtful; see the notes after them.", "values": {"refractive_index_at_long_wavelengths": 2.84, "electronic_permittivity": 8.05, "refractive_index_at_589_nm": 3.45, "refractive_index_at_589_nm_by_polarisation": {"at 36° from a": 3.07, "at 23° from b": 3.42, "at 49° from c": 3.81}, "birefringence_at_long_wavelengths": 0.309, "birefringence_at_589_nm": 0.737, "abbe_number": null, "onset_of_direct_absorption_at_1_per_μm_eV": 2.1, "onset_above_band_gap_eV": 0.3, "onset_of_direct_absorption_at_10_per_μm_eV": 2.46, "direct_absorption_at_589_nm_per_μm": 1.2, "efficiency_of_an_ideal_solar_cell_0.5_μm_thick_by_direct_absorption_percent": 17.0}, "structure": {"cell": {"a": 6.272, "b": 6.607, "c": 8.201, "alpha": 113.68, "beta": 93.75, "gamma": 101.52}, "sites": [["In", "2i", -0.0137, 0.1159, 0.3459], ["In", "2i", 0.2857, 0.738, 0.097], ["Si", "2i", 0.4506, 0.5716, 0.6821], ["S", "2i", 0.1219, 0.517, 0.724], ["S", "2i", 0.3246, 0.2708, 0.0784], ["S", "2i", 0.4984, 0.7499, 0.5097]], "relaxed_in": "r²SCAN+rVV10", "starting_structure": "a calculated one from the Alexandria database"}, "ground_state": {"method": "r²SCAN+rVV10", "program": "dft", "energy_above_hull_meV_per_atom": 90, "magnetic_order": "none"}, "notes_on_the_results": {"notes": ["Every transition is moved up by 0.32 eV, which makes the least direct gap 2.08 eV, as in HSE06. The band gap in HSE06 is 1.80 eV, and without phonons nothing is absorbed between the two.", "The transition across r²SCAN+rVV10's least direct gap, at a point near k = (0.25, 0.5, −0.27), is weak: its Kane energy 2|p|²/m is 0.48 eV, as a mean over polarisations. The first transition at that point whose mean Kane energy is 1 eV or more lies 0.74 eV higher.", "Some polarisation reaches 1 per μm at 2.08 eV, and at 2.32 eV all of them do, a spread of 0.25 eV. The first polarisation lies at 22° from c and the last at 44° from a, 78° apart.", "Up to 9 eV, the mean ε₂, smoothed, has a peak of 9.9 at 4.4 eV.", "Light of 589 nm lies above the direct gap, so the index there is the real part of a complex one, which we haven't tested and which can change fast with the wavelength. The mean index rises by 0.6110 from 656 to 486 nm, for an Abbe number of 4.0, which doesn't count, since the crystal absorbs at or near those wavelengths.", "Sunlight (AM1.5G) offers 19.7 mA/cm² above the band gap of 1.80 eV, of which a film 500 nm thick on a mirror, with no reflection at its front, absorbs 12.4 by direct transitions. With only the radiative loss of a perfect absorber with that gap, a film's efficiency would be 17.0%.", "The remaining notes are on the crystal's structure and ground state.", "Another structure of this formula, one built by analogy with a form of Tl₂SiS₃, in space group P-1 too but with its atoms arranged differently, lies 6 meV per atom below the crystal."]}, "run_times": {"this_property": ["HSE06 single point with band energies (12 atoms, 60 k-points, bands at 10 k-points): 20 s on 32 vCPUs (AMD EPYC).", "r²SCAN+rVV10 single point with independent-particle optics, 2 runs (12 atoms, 60 k-points): 13 s (1 k-point for the optics, 22 empty bands) and 1.9 min (56 empty bands) on 16 vCPUs (AMD EPYC).", "Together these used 44 vCPU-minutes."]}}